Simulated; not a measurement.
{"formula": "Nb12AuSn3", "space_group": "Pmmm", "property": "magnetic ground state among collinear orders", "method": {"name": "r²SCAN", "program": "dft", "known_error": "On metals with no moment on V to Ni or in an f shell in our tests, it told rightly whether a magnet has a net moment or is an antiferromagnet in 4 of 7, gave moments to 7 of 18 that have no magnetic order, and made weak magnets' moments several times too large. Its competing phases and elements may have used any of our builds. Put on one zero, their energies agreed within 0.13 meV per atom in nine of ten, but about one magnetic run in fifty ended in another state."}, "notes": ["The moments are spins alone, and a site's is that within a sphere whose radius is about 0.4 of its atom's shortest bond.", "A label such as Nb1 counts that element's sites, in the structure's order.", "The polarisation is averaged over about 0.1 eV.", "The values leave out spin–orbit coupling."], "caution": "Some of these results are doubtful; see the notes after them.", "values": {"magnetic_order": "ferromagnetic", "kind_of_order_is_decided_in_this_method": false, "net_moment_μB_per_formula_unit": 0.53, "magnetisation_T": 0.021, "site_moments_μB": {"Nb1": 0.09}, "spin_polarisation_at_fermi_level_percent": 1, "list_of_orders": [{"order": "parallel spins", "energy_meV_per_magnetic_atom": 0}, {"order": "no moments", "energy_meV_per_magnetic_atom": 1.2}]}, "structure": {"cell": {"a": 5.264, "b": 5.293, "c": 10.573}, "sites": [["Nb", "2m", 0, 0.2554, 0], ["Nb", "2n", 0, 0.2445, 0.5], ["Nb", "2s", 0.5, 0, 0.1186], ["Nb", "2s", 0.5, 0, 0.3708], ["Nb", "4x", 0.2491, 0.5, 0.2469], ["Au", "1f", 0.5, 0.5, 0], ["Sn", "1h", 0.5, 0.5, 0.5], ["Sn", "2q", 0, 0, 0.2503]], "relaxed_in": "r²SCAN", "starting_structure": "a calculated one from the Alexandria database"}, "ground_state": {"method": "r²SCAN", "program": "dft", "energy_above_hull_meV_per_atom": 12}, "notes_on_the_results": {"notes": ["By their coarse meshes of k-points, the list's energies can be several meV off.", "The magnetic order is undecided, since the lowest states are too close to rank with confidence. One of them has no moments, and the values are for another. DFT often gives a metal weak moments that the real one lacks, so this one's may not be real.", "This is the lowest state found from 11 collinear starts. The list's distances and energies, per magnetic atom, are from rougher runs with fewer k-points, on the structure relaxed from parallel spins. With the full k-points, and relaxed only where that promised a gain, the best other state lies 1.1 meV per magnetic atom higher. The atoms that count as magnetic here are 1/6 of the Nb.", "Its states at the Fermi level have no value with spin–orbit coupling, since the ground state and the further runs with it and without it don't all have the same net moment, which may or may not be the coupling's doing."]}}